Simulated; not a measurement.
{"formula": "CeGdS2", "space_group": "R-3m", "property": "band gap", "method": {"name": "HSE06, without phonons or spin–orbit coupling", "program": "dft", "known_error": "In our tests HSE06 left no gap in two magnets that are measured to have one of about 1 eV or more."}, "notes": ["The calculation keeps the crystal's symmetry, so it could miss a gap that needs orbitals or charges to order, or atoms to pair.", "The remaining notes are on the crystal's structure and ground state.", "r²SCAN leaves the 4f electron of trivalent Ce at the Fermi level, which can make an insulator a metal. A partly filled 4f shell has several states in r²SCAN, and a calculation can end in one that is up to 0.1 eV per atom above the lowest.", "r²SCAN can give a metal moments that are too large, or that the real one lacks, and can choose the wrong order."], "caution": "Some of these results are doubtful; see the notes after them.", "structure": {"cell": {"a": 4.018, "c": 19.801}, "sites": [["Ce", "3a", 0, 0, 0], ["Gd", "3b", 0, 0, 0.5], ["S", "6c", 0, 0, 0.246]], "relaxed_in": "r²SCAN", "starting_structure": "a calculated one from the Alexandria database"}, "values": {"band_gap_eV": 0.0}, "ground_state": {"method": "r²SCAN", "program": "dft", "energy_above_hull_meV_per_atom": 0, "band_gap_eV": 0.0, "magnetic_order": "antiferromagnetic"}, "notes_on_the_results": {"notes": ["HSE06's state is the lower of two that were found with the d or f orbitals filled differently, by 1 meV per atom.", "The remaining notes are on the crystal's structure and ground state.", "A distortion to a lower symmetry strains the crystal by up to 0.2%, which is averaged out in the structure that is given."]}, "run_times": {"this_property": ["HSE06 single point with band energies, 2 runs (8 atoms, 84 k-points, bands at 15 k-points, spin-polarised): 24 to 36 min each on 16 vCPUs.", "PBEsol+U single point, with its SCF unconverged, 2 runs (8 atoms, 18 k-points, spin-polarised): 3.1 to 6.3 min each on 4 vCPUs (Intel Xeon).", "PBEsol+U single point, 2 runs (8 atoms, 18 k-points, spin-polarised): 17 s to 1.7 min each on 4 vCPUs (Intel Xeon).", "PBEsol+U search for the lowest filling of the orbitals (8 atoms, 18 k-points, spin-polarised, light settings): 79 s on 4 vCPUs (Intel Xeon).", "Together these used 17 vCPU-hours."]}}